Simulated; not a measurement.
{"formula": "Pb2ZrTiO6", "space_group": "R3m", "property": "point defect", "of": {"defect": "H on O's site", "site": ["O", "9b", 0.1667, 0.8333, 0.2936]}, "method": {"name": "r²SCAN supercell at one k-point, searched from several starting structures in PBEsol, corrected for its size, and set against HSE06's band edges, with the energies of the states that are stable or nearly so from a larger supercell of 130 atoms", "program": "VASP 6.6.1, with our DFT code for the band edges and the permittivity, and pydefect 0.10.1 for the correction", "known_error": "This sort of defect wasn't checked systematically, but donors' levels deeper than 0.1 eV were 0.4 eV from measured ones on average, and anion vacancies' 0.6 eV; formation energies were 0.5 eV off for Schottky and Frenkel pairs, nearly all in halides, and a like calculation of neutral oxygen vacancies was 0.8 eV off; those tests had no larger supercell."}, "notes": ["The remaining notes are on the crystal's structure and ground state.", "In a wide-gap oxide of Ti, V, Nb, Ta, Mo or W, the gap in r²SCAN is typically 0 to 15% below the measured edge of absorption, by our tests."], "caution": "Some of these results are doubtful; see the notes after them.", "values": {"host_band_gap_eV": 3.88, "stable_charges": [1, 0, -1], "transition_levels": [{"charges": "+1/0", "above_valence_band_eV": 3.23, "below_conduction_band_eV": 0.65, "kind": "electron localised at the defect"}, {"charges": "0/-1", "above_valence_band_eV": null, "below_conduction_band_eV": null}], "formation_energy_with_fermi_level_at_valence_band_top_eV": {"+1": -0.18, "0": 3.06, "-1": 6.73}, "formation_energy_with_fermi_level_in_mid_gap_eV": 1.76, "growth_for_these_energies": {"favours_the_defect": "most", "chemical_potentials_from_elements_at_0_K_eV": {"H": -0.71, "O": -2.5}, "in_equilibrium_with": ["the phases into which the crystal would decompose, in its place", "H₂ gas at 1000 K and 1 bar", "elemental Pb", "solid PbO from the Materials Project"]}, "unpaired_electrons": {"+1": 0, "0": 1, "-1": 0}, "capture_of_a_carrier": {"charge_before": 0, "captures": "hole", "zero_phonon_line_eV": 3.23, "relaxation_energy_eV": 0.87, "mean_phonon_energy_meV": 78, "huang_rhys_factor": null, "classical_barrier_to_nonradiative_capture_eV": 1.62, "emission_peak_if_radiative_eV": 2.37, "emission_width_at_300_K_eV": 0.64}}, "structure": {"cell": {"a": 5.735, "c": 14.245}, "sites": [["Pb", "3a", 0, 0, 0], ["Pb", "3a", 0, 0, 0.4975], ["Zr", "3a", 0, 0, 0.7296], ["Ti", "3a", 0, 0, 0.2297], ["O", "9b", 0.1667, 0.8333, 0.2936], ["O", "9b", 0.1768, 0.8232, 0.7987]], "relaxed_in": "r²SCAN", "starting_structure": "a calculated one from the Materials Project"}, "ground_state": {"method": "r²SCAN", "program": "our DFT code", "energy_above_hull_meV_per_atom": 31, "magnetic_order": "none"}, "notes_on_the_results": {"notes": ["Charges from +1 to −1 were calculated, in a supercell of 60 atoms whose images lie 10.0 Å apart. There, at one mean-value k-point, away from Γ, VASP relaxed 23 defect structures with PBEsol, and then, with r²SCAN, the best at each charge that the defect held. A relaxation stops, often at its first step in the second functional, once it is predicted to gain under 4 meV more in the first or 8 meV in the second, and that gain is counted. One that runs out of steps may have up to 50 meV left. The size correction (after Kumagai and Oba) uses a static permittivity of 30 to 171 by axis. Each of two sites of O had its own search through the charges. The numbers here are for the site O1, on which the defect costs least in r²SCAN, to within 0.05 eV, at a charge of 0.", "Aligned by the mean electrostatic potential, HSE06's valence-band top lies 0.43 eV below r²SCAN's, and its conduction-band bottom 0.46 eV above r²SCAN's, whose gap is 2.99 eV with the supercell's settings. These values leave out spin–orbit coupling, which narrows the ground state's gap by 0.04 eV. Unless it is said below, a deep level stays put while those edges move, so its depth changes by that edge's shift.", "With r²SCAN, VASP also relaxed the states that are stable or nearly so in a larger supercell, of 130 atoms whose images lie 12.8 Å apart, and corrected them likewise. That changed their energies by +0.04 eV at +1, 0.00 eV at 0 with the electron trapped and +0.09 eV at −1. The results include those changes, while the structures, the relaxation that follows a capture and any other state's energy are the first cell's. Counting from the valence-band top, the first cell alone gave (+1/0) at 3.27 eV; (0/−1) unsettled at 3.59 eV.", "At the level (+1/0) the electron is localised on a single Ti (one with 1 H and 5 O neighbours). Its energy is taken from the orbital that it fills, in the distorted cell with that orbital empty, since r²SCAN would spread it out, and moves with the conduction-band bottom from r²SCAN to HSE06. The level (0/−1) isn't settled, since if the localised electron comes out too deep, it comes out too near the conduction band. The crossing (+1/−1) doesn't depend on that, and lies 3.46 eV above the valence-band top.", "At a charge of +1, it has 1 Ti at 2.11 Å, 1 Zr at 2.29 Å and 1 Pb at 2.35 Å, where O had 1 Ti at 1.89 Å, 1 Zr at 2.21 Å and 1 Pb at 2.48 Å. At a charge of −1, it has 1 Ti at 2.04 Å, 1 Pb at 2.21 Å and 1 Zr at 2.29 Å, where O had 1 Ti at 1.89 Å and 1 Zr at 2.21 Å, and lies 0.7 Å off the site. At a charge of 0 the defect has the localised electron. 83% of its orbital is on one Ti. The Ti's 5 bonds to O, of 1.85 to 2.12 Å, change by between −0.01 and +0.16 Å, and its bond to H, of 2.11 Å, shortens by 0.11 Å.", "These energies put the crystal 31 meV per atom above its competing phases of other formulas, so it is taken as level with them, which narrows the chemical potentials' range or fixes them.", "At a charge of 0 the defect can capture a hole from the valence-band top, which frees 3.23 eV. The atoms then move, by 3.8 amu^½ Å in mass-weighted distance, and give 0.87 eV to phonons, so the emission peaks at 2.37 eV. Of that relaxation, 0.31 eV is the correction for the cell's size, mostly for the ions' polarisation beyond it. The motion and its forces are only those within the cell. By the forces that set off that motion, the phonons' mean energy is 78 meV, and so the Huang–Rhys factor is 11. That makes the band 0.61 eV wide at half its height in the cold, and 0.64 eV at 300 K. The two states' parabolas cross 1.6 eV up, which is the classical barrier to capture without light. Any error in HSE06's gap passes into these energies. Stiff modes rule the phonons' mean energy, and far softer ones the atoms' motion, so that Huang–Rhys factor can't be trusted. In our tests in GaN, this method's emission peaks were 0.15 to 0.9 eV too low.", "The levels on the other site are only for information, and are from r²SCAN's energies in the first supercell, counted from HSE06's valence-band top. On O2 it costs 0.08 eV less in mid-gap, and has (+1/0) at 3.41 eV; (0/−1) at 3.60 eV.", "By this method an electron also traps itself in the perfect crystal, by 0.39 eV, so no more than the rest of its depth binds it to the defect.", "These numbers aren't settled, and are only for information. Counted from the valence-band top, the runs put the level (0/−1) at 3.67 eV.", "H₂ and O₂ are taken as no richer than at 1000 K and 1 bar, and all else is at 0 K. Steam and hydrogen's other gaseous compounds are counted only as solids at 0 K, so in a crystal that hydrogen reduces easily the true formation energy is higher. With the Fermi level less than 0.18 eV above the valence-band top its energy is below zero, so it would form until it had pushed the Fermi level back.", "The charge 0 is stable by only 0.22 eV, which is within this method's error, so it may not be stable at all. Only the nearest neighbours are listed, so longer bonds may be left out. An element's sites are numbered in the order in which the structure lists them. In such a compound of Pb and Ti, HSE06's gap may be too wide as well as too narrow, and the levels' depths err with it. The edges' error also passes into the formation energies of charged states, and of those with a shallow or localised carrier.", "The functionals r²SCAN, HSE06 and DD-RSH-CAM agree that this defect can turn positive (a donor level), but not on whether it can also turn negative (an acceptor level): in r²SCAN it is stable at a charge of +1, 0 and −1; in HSE06 and DD-RSH-CAM at +1 and 0. A level counts here however deep it is, and needn't dope the crystal. The one level that can be compared is (+1/0): r²SCAN, HSE06 and DD-RSH-CAM put it 83%, 78% and 65% of the way up their gaps, and differ by 18% of the gap. Levels that aren't settled in r²SCAN are left out of this comparison, and the functionals may differ more on those. These results aren't independent: each hybrid starts from r²SCAN's structures and spins and tries no other charge, and r²SCAN takes HSE06's band edges.", "The remaining notes are on the crystal's structure and ground state.", "Another structure of this formula, one from the Materials Project in space group P4mm, lies 10 meV per atom below the crystal."]}, "run_times": {"this_property": ["Our DFT code, r²SCAN single point (10 atoms, 4×4×4 k-mesh): 6 s on 4 vCPUs (AMD EPYC).", "Our DFT code, HSE06 single point with band energies (10 atoms, 50 k-points, bands at 3 k-points): 34 s on 16 vCPUs (AMD EPYC).", "Our DFT code, r²SCAN single point with band energies (10 atoms, 5×5×5 k-mesh, bands at 4 k-points): 7 s on 4 vCPUs (AMD EPYC).", "Our DFT code, r²SCAN DFPT Γ-point phonons, permittivity and Born charges with their ground state (10 atoms, 4×4×4 k-mesh, further k-points of its own for the field's response): 17 s on 16 vCPUs (AMD EPYC).", "Our DFT code, r²SCAN DFPT Γ-point phonons with their ground state (10 atoms, 320 k-points): 36 s on 16 vCPUs (AMD EPYC).", "pydefect, finite-size charge corrections, 30 runs: 2 to 3 s each on 4 vCPUs, summing to 66 s.", "Its runs, timed or not, include those on the perfect crystal, and any on an element, but not those behind its hull of competing phases."]}}